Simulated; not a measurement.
{"material": "amorphous Si₈₄Zr₁₆ oxynitride with 29% N", "nominal_atomic_percent": {"N": 18.44, "O": 45.15, "Si": 30.58, "Zr": 5.83}, "how_its_cells_were_made": "The learned potential PET-MAD-S 1.6 cooled 6 melts of about 98 atoms (starting temperature 4000 to 4300 K) at 88 to 95 K/ps, with its pressure corrected to DFT's, to 45% of their starting temperature, and then to 300 K in a few ps. VASP, in r²SCAN+rVV10 without spin, then relaxed each glass's atoms and volume at 0 K. Springs kept the hot anions from pairing. So fast a quench leaves more disorder than a real glass has, and the composition may really crystallise or unmix.", "cell": "Number 5 of 6. One cell's values scatter about the glass's.", "atoms_in_the_cell": {"N": 18, "O": 43, "Si": 29, "Zr": 6}, "structure": {"method": "A learned potential's quench, last relaxed in r²SCAN+rVV10 by our DFT code.", "cubic_cell_side_angstrom": 10.738, "positions_angstrom": {"N": [[10.12, 3.97, 5.83], [8.2, 2.97, 7.4], [10.62, 9.46, 2.02], [7.65, 5.37, 4.2], [3.58, 0.75, 8.81], [6.49, 7.99, 3.96], [1.01, 6.83, 1.56], [7.3, 0.22, 8.65], [5.19, 0.19, 0.63], [8.81, 9.54, 10.66], [8.96, 7.59, 2.27], [8.75, 7.77, 5.07], [3.33, 10.03, 6.27], [7.77, 3.85, 1.82], [9.34, 0.98, 6.46], [2.36, 8.9, 8.22], [0.33, 7.38, 9.75], [10.7, 6.84, 6.45]], "O": [[9.39, 1.24, 9.27], [5.39, 5.8, 8.5], [8.44, 2.68, 4.35], [1.87, 0.83, 1.82], [4.71, 7.8, 7.0], [7.2, 8.09, 8.83], [5.61, 8.08, 0.96], [10.6, 3.76, 8.73], [2.89, 4.06, 2.07], [9.9, 5.24, 0.46], [8.16, 3.74, 9.95], [4.96, 5.09, 0.63], [4.45, 2.92, 7.27], [1.57, 5.07, 10.24], [5.59, 0.85, 6.0], [7.0, 6.82, 6.53], [1.46, 9.81, 10.54], [6.8, 9.39, 6.55], [7.57, 6.12, 0.09], [1.54, 5.16, 4.89], [5.06, 5.52, 5.74], [1.12, 0.51, 7.44], [4.6, 10.22, 3.78], [10.08, 4.53, 3.29], [7.68, 1.27, 0.54], [9.83, 9.48, 7.9], [5.14, 9.43, 8.95], [0.16, 9.6, 5.59], [5.98, 3.33, 5.09], [2.51, 7.26, 5.95], [2.44, 3.09, 8.92], [7.7, 10.01, 2.36], [1.22, 2.73, 3.98], [5.01, 2.68, 9.87], [5.14, 4.9, 3.21], [3.61, 6.64, 2.28], [8.8, 5.58, 8.18], [0.46, 7.61, 3.98], [3.7, 1.75, 4.92], [2.93, 7.62, 10.59], [4.85, 2.25, 2.39], [2.52, 9.04, 2.06], [1.84, 5.23, 7.58]], "Si": [[3.23, 8.4, 6.81], [10.51, 10.55, 6.84], [8.35, 4.73, 0.51], [0.43, 4.04, 4.45], [4.32, 0.14, 5.19], [4.98, 2.36, 5.87], [5.96, 4.87, 4.55], [8.94, 9.29, 1.62], [1.46, 6.06, 6.24], [8.98, 3.99, 8.59], [5.48, 6.38, 7.04], [0.48, 6.08, 0.14], [4.1, 5.11, 2.01], [8.44, 1.31, 7.91], [10.43, 8.08, 5.32], [2.56, 10.56, 7.75], [7.92, 7.13, 3.57], [9.08, 2.62, 5.88], [8.5, 4.0, 3.32], [4.67, 10.69, 9.85], [1.39, 10.09, 1.43], [1.73, 8.4, 9.72], [2.58, 7.52, 1.48], [7.11, 8.19, 5.52], [8.29, 0.35, 10.14], [3.89, 2.45, 8.74], [10.68, 7.78, 2.48], [6.6, 9.47, 8.18], [1.39, 4.29, 8.83]], "Zr": [[2.85, 2.24, 2.86], [5.77, 9.55, 2.24], [5.78, 6.64, 10.35], [8.97, 5.75, 6.2], [9.25, 8.13, 9.17], [6.03, 2.36, 0.86]]}}, "density": {"method": "The volume that VASP's r²SCAN+rVV10 gave after the learned potential's quench.", "known_error": "It was 4% from the measured density (root mean square) in 45 oxide glasses and dense films.", "g_per_cm3": 3.09}, "thermal_conductivity": {"method": "Calculated by the harmonic theory of Allen and Feldman, in r²SCAN+rVV10 without spin, by our plane-wave PAW DFT code. That relaxed the cell's atoms again at its volume, to 0.003 eV/Å, and found its force constants by perturbation theory, at 500 eV and Γ. They were interpolated to 4×4×4 wavevectors, with the long-ranged forces of the Born charges. A mode's diffusivity sums its couplings to the others by the heat flux, and we gave that sum's delta function a Gaussian's standard deviation of 1.6 meV, which is four spacings of the lower half of the modes. The modes have Bose–Einstein statistics, and the structure is frozen at every temperature. Anharmonicity, the long free paths of sound waves, any electrons' heat and a film's interfaces are left out.", "known_error": "It usually reads low, and it failed its check on films. For about 55 bulk oxide glasses at room temperature, it gave a median 0.8 of the measured value, and 0.65 to 1.1 for eight in ten. About a quarter of those were measured as diffusivities, which we multiplied by our own heat capacities. For 19 oxide and nitride films the median was 0.8 too, but that range was 0.5 to 1.6, and it predicted the changes between one laboratory's films no better than assuming none. In–Zn and In–Ga–Zn oxides read 0.45 to 0.75, and no oxide of Hf or Zr could be checked. Other temperatures are nearly unchecked, and the cold values can be much lower still, as Si₃N₄'s was at 100 K.", "at_300_k_w_per_m_k": 0.855, "along_x_y_and_z_at_300_k_w_per_m_k": [0.751, 0.866, 0.947], "by_temperature_w_per_m_k": {"100 K": 0.391, "150 K": 0.563, "200 K": 0.688, "250 K": 0.782, "300 K": 0.855, "400 K": 0.956, "500 K": 1.02, "600 K": 1.06}}, "dielectric_response": {"method": "Perturbation theory in r²SCAN+rVV10 by our DFT code, on a shifted 2×2×2 mesh, with the ions' part from the harmonic modes at Γ. One soft mode can dominate that part in a cell.", "known_error": "These weren't themselves checked against measurements. In 356 oxide cells both constants were a median 2% above those of a method in VASP, whose static constant erred by about 25% against measured oxides. That one was 1.6 to 1.8 times too high for five of nine films with much La or Zr, and only 0.4 to 0.6 of the four highest measured constants, those of Nb₂O₅, SrTa₂O₆, LaLuO₃ and a bismuth borate.", "electronic_dielectric_constant": 3.13, "static_dielectric_constant": 7.81, "mean_born_charges_e": {"N": -2.19, "O": -1.9, "Si": 3.23, "Zr": 4.55}}, "run_times": ["r²SCAN+rVV10 relaxation, perturbation theory with a field and Allen–Feldman sums in our DFT code (96 atoms): 301 s on 16 vCPUs (AMD EPYC)."]}